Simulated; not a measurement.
{"formula": "GeVO4", "space_group": "I-4", "property": "band gap and magnetic moments under pressure", "method": {"name": "r²SCAN+U (U = 1 eV on V), from cells of slightly less and more volume with the shape and atoms relaxed, at 0 K", "program": "dft", "known_error": "In our tests of r²SCAN on nine mostly stiff crystals without moments, the gap's dE/d ln V was on average 1.0 eV from the measured one and its dE/dP 7 meV per GPa, though a soft crystal's error per GPa can be many times that, and those tests say nothing of a magnet's slopes."}, "notes": ["The remaining notes are on the crystal's structure and ground state.", "r²SCAN+U can choose the wrong magnetic order, or give one to a crystal that really has none.", "A U can give moments to a compound with one d electron that really has none, as it does the metal SrVO₃, and VO₂, whose ions really pair."], "caution": "Some of these results are doubtful; see the notes after them.", "structure": {"cell": {"a": 5.123, "c": 8.148}, "sites": [["Ge", "2a", 0, 0, 0], ["V", "2c", 0, 0.5, 0.25], ["O", "8g", 0.1291, 0.2517, 0.1201]], "relaxed_in": "r²SCAN+U (U = 1 eV on V)", "starting_structure": "a calculated one from the Alexandria database"}, "values": {"gap_slope_with_pressure_meV_per_GPa": 39.7, "gap_slope_with_log_volume_eV": -0.66, "least_direct_gap_slope_with_log_volume_eV": 0.14, "log_moment_slope_with_log_volume": 0.0, "hydrostatic_bulk_modulus_GPa": 16.7}, "ground_state": {"method": "r²SCAN+U", "program": "dft", "energy_above_hull_meV_per_atom": 154, "band_gap_eV": 1.12, "magnetic_order": "ferromagnetic", "kind_of_order_is_decided_in_this_method": false}, "notes_on_the_results": {"notes": ["With 2% less and more volume (steps of 0.02 in ln V), and the shape and atoms relaxed, in the same magnetic order, the pressure changes by +0.31 and −0.35 GPa, which is a bulk modulus of 16.7 GPa. Each 1% of volume changes a by 0.49% and c by 0.03%.", "The r²SCAN+U gap changes by +13 meV when squeezed and by −14 meV when stretched, so dE/d ln V is −0.66 eV and dE/dP is 39.7 meV per GPa.", "The least direct gap changes by −2 meV when squeezed and by +3 meV when stretched, so its dE/d ln V is 0.14 eV and its dE/dP is −8.4 meV per GPa.", "The integral of the spin density's size, which is 0.19 μB per atom, changes by +0.01% when squeezed and by +0.01% when stretched, so d ln m/d ln V is 0.00. The net moment doesn't change.", "A slope of under 1 eV in the volume is within the method's error, so even its sign is unsure.", "The remaining notes are on the crystal's structure and ground state.", "Another structure of this formula, one built by analogy in space group Cmmm, lies 148 meV per atom below the crystal.", "The magnetic order is undecided, since the lowest states are too close to rank with confidence.", "The gap depends on the order: in r²SCAN+U and on the same k-points, another state, with opposed spins and no net moment, has a gap that is 0.16 eV wider."]}, "run_times": {"this_property": ["r²SCAN+U relaxation in a fixed cell, 5 runs (6 atoms, 400 k-points, spin-polarised): from 8 s (2 steps) to 16 s (4 steps) on 16 vCPUs (AMD EPYC), summing to 56 s.", "r²SCAN+U single point with band energies, 3 runs (6 atoms, 400 k-points, bands at 42 k-points, spin-polarised): 18 to 20 s each on 4 vCPUs (AMD EPYC), summing to 58 s.", "Together these used 19 vCPU-minutes."]}}